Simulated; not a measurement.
{"formula": "BaLaAuSeS2", "space_group": "Cmcm", "property": "infrared spectrum", "method": {"name": "r²SCAN+rVV10, from the harmonic vibrations at Γ and the Born charges, with the response to a field in r²SCAN", "program": "dft", "known_error": "In our tests of r²SCAN on 200 measured infrared and Raman lines of 41 crystals, half of the frequencies were within 1.6% and nine in ten within 7%, soft ones worst, but no intensity was compared with a measurement."}, "notes": ["By symmetry, the optical modes are 5Ag + 4B1g + B2g + 5B3g, seen in Raman spectra alone; 6B1u + 6B2u + 4B3u, seen in infrared spectra alone; and 2Au, seen in neither.", "Only a few kinds of bond are examined in naming a mode's motion, so it may also stretch others.", "The lines are at their harmonic, transverse frequencies. Stability away from Γ wasn't calculated. Intensities are areas, averaged over directions and for a mole of the formula as it's written. A relative one has the largest as 100, and is null where symmetry forbids the line. Brackets give the direction of the field that is absorbed. Only the main shares of the kinetic energy are given.", "The values leave out spin–orbit coupling.", "The remaining notes are on the crystal's structure and ground state.", "The gap in r²SCAN+rVV10 is typically 20 to 30% too narrow, by our tests."], "caution": "Some of these results are doubtful; see the notes after them.", "structure": {"cell": {"a": 4.231, "b": 13.939, "c": 10.941}, "sites": [["Ba", "4c", 0, 0.2414, 0.25], ["La", "4a", 0, 0, 0], ["Au", "4c", 0, 0.5334, 0.25], ["Se", "4c", 0, 0.9139, 0.25], ["S", "8f", 0, 0.3636, 0.5637]], "relaxed_in": "r²SCAN+rVV10", "starting_structure": "a calculated one from the Open Quantum Materials Database"}, "values": {"infrared_active_lines": 16, "strongest_line_cm-1": 160, "its_intensity_km_per_mol": 452, "total_intensity_km_per_mol": 1865, "highest_polar_longitudinal_frequency_cm-1": 264, "lines": [{"frequency_cm-1": 27, "symmetry": "B1g", "relative_intensity": null, "raman_active": true, "kinetic_energy": "Au 92%"}, {"frequency_cm-1": 30, "symmetry": "B3u (∥ a)", "relative_intensity": 1, "raman_active": false, "kinetic_energy": "Au 64%, La 19%"}, {"frequency_cm-1": 37, "symmetry": "B1u (∥ c)", "relative_intensity": 5, "raman_active": false, "kinetic_energy": "Ba 50%, La 27%"}, {"frequency_cm-1": 39, "symmetry": "Ag", "relative_intensity": null, "raman_active": true, "kinetic_energy": "Au 79%"}, {"frequency_cm-1": 50, "symmetry": "B3g", "relative_intensity": null, "raman_active": true, "kinetic_energy": "Au 57%, Ba 35%"}, {"frequency_cm-1": 59, "symmetry": "B2u (∥ b)", "relative_intensity": 0, "raman_active": false, "kinetic_energy": "Au 60%, La 25%"}, {"frequency_cm-1": 60, "symmetry": "B3g", "relative_intensity": null, "raman_active": true, "kinetic_energy": "Ba 61%, Au 37%"}, {"frequency_cm-1": 61, "symmetry": "B1u (∥ c)", "relative_intensity": 0, "raman_active": false, "kinetic_energy": "Au 53%, La 24%, Se 19%"}, {"frequency_cm-1": 61, "symmetry": "Au", "relative_intensity": null, "raman_active": false, "kinetic_energy": "La 81%, S 19%"}, {"frequency_cm-1": 68, "symmetry": "B1g", "relative_intensity": null, "raman_active": true, "kinetic_energy": "Ba 82%"}, {"frequency_cm-1": 81, "symmetry": "B3u (∥ a)", "relative_intensity": 0, "raman_active": false, "kinetic_energy": "Ba 59%, La 36%"}, {"frequency_cm-1": 90, "symmetry": "Ag", "relative_intensity": null, "raman_active": true, "kinetic_energy": "Ba 80%"}, {"frequency_cm-1": 96, "symmetry": "B1u (∥ c)", "relative_intensity": 3, "raman_active": false, "kinetic_energy": "La 55%, Ba 25%, S 19%"}, {"frequency_cm-1": 111, "symmetry": "B2u (∥ b)", "relative_intensity": 28, "raman_active": false, "kinetic_energy": "Ba 69%, La 21%"}, {"frequency_cm-1": 127, "symmetry": "B2u (∥ b)", "relative_intensity": 0, "raman_active": false, "kinetic_energy": "La 68%, Se 22%"}, {"frequency_cm-1": 135, "symmetry": "B1g", "relative_intensity": null, "raman_active": true, "kinetic_energy": "Se 84%"}, {"frequency_cm-1": 136, "symmetry": "B3u (∥ a)", "relative_intensity": 63, "raman_active": false, "kinetic_energy": "Se 77%"}, {"frequency_cm-1": 151, "symmetry": "Ag", "relative_intensity": null, "raman_active": true, "kinetic_energy": "Se 84%"}, {"frequency_cm-1": 157, "symmetry": "B3g", "relative_intensity": null, "raman_active": true, "kinetic_energy": "Se 93%"}, {"frequency_cm-1": 160, "symmetry": "B1u (∥ c)", "relative_intensity": 100, "raman_active": false, "kinetic_energy": "La 45%, Se 42%"}, {"frequency_cm-1": 162, "symmetry": "Au", "relative_intensity": null, "raman_active": false, "kinetic_energy": "S 81%, La 19%"}, {"frequency_cm-1": 167, "symmetry": "B2u (∥ b)", "relative_intensity": 29, "raman_active": false, "kinetic_energy": "Se 59%, La 35%"}, {"frequency_cm-1": 171, "symmetry": "B3u (∥ a)", "relative_intensity": 99, "raman_active": false, "kinetic_energy": "S 75%, La 15%"}, {"frequency_cm-1": 179, "symmetry": "B1u (∥ c)", "relative_intensity": 23, "raman_active": false, "kinetic_energy": "S 62%, La 23%"}, {"frequency_cm-1": 182, "symmetry": "B2g", "relative_intensity": null, "raman_active": true, "kinetic_energy": "S 100%"}, {"frequency_cm-1": 186, "symmetry": "B1g", "relative_intensity": null, "raman_active": true, "kinetic_energy": "S 96%"}, {"frequency_cm-1": 208, "symmetry": "B3g", "relative_intensity": null, "raman_active": true, "kinetic_energy": "S 89%"}, {"frequency_cm-1": 217, "symmetry": "B2u (∥ b)", "relative_intensity": 50, "raman_active": false, "kinetic_energy": "S 70%, La 25%"}, {"frequency_cm-1": 226, "symmetry": "Ag", "relative_intensity": null, "raman_active": true, "kinetic_energy": "S 98%"}, {"frequency_cm-1": 235, "symmetry": "B1u (∥ c)", "relative_intensity": 9, "raman_active": false, "kinetic_energy": "S 87%", "motion": "stretches Au–S"}, {"frequency_cm-1": 251, "symmetry": "B3g", "relative_intensity": null, "raman_active": true, "kinetic_energy": "S 94%", "motion": "stretches Au–S"}, {"frequency_cm-1": 258, "symmetry": "Ag", "relative_intensity": null, "raman_active": true, "kinetic_energy": "S 94%", "motion": "stretches Au–S"}, {"frequency_cm-1": 260, "symmetry": "B2u (∥ b)", "relative_intensity": 1, "raman_active": false, "kinetic_energy": "S 93%", "motion": "stretches Au–S"}]}, "ground_state": {"method": "r²SCAN+rVV10", "program": "dft", "energy_above_hull_meV_per_atom": 44, "magnetic_order": "none"}, "notes_on_the_results": {"notes": ["The second strongest line, at 171 cm⁻¹, is 99% as strong as the strongest, so a small error could make them change places.", "The Born charges, as means over directions and each element's atoms, are 2.96 for Ba, 3.80 for La, 0.60 for Au, −2.50 for Se and −2.43 for S. A line's dipole needn't follow from the mean Born charges, since their principal values run from 2.38 to 3.67 for Ba and from 2.17 to 4.82 for La."]}, "run_times": {"this_property": ["r²SCAN+rVV10 finite-difference Γ-point phonons with their ground state (12 atoms, 81 k-points): 3.1 min on 16 vCPUs (Intel Xeon).", "r²SCAN DFPT permittivity and Born charges with their ground state (12 atoms, 81 k-points, further k-points of its own for the field's response): 28 s on 16 vCPUs (AMD EPYC).", "Together these used 57 vCPU-minutes."]}}